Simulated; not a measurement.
{"property": "core-level binding energies and their shifts (XPS)", "surface": "TiN(111), with a full layer of NH in the places of the next N", "species": "What this step leaves on the surface.", "step": "First ligand exchange, on TiN(111), with a full layer of NH in the places of the next N: AlMe₃ monomer binds at N–H and loses Me as CH₄", "equation": "N–H* + AlMe₃ → N–AlMe₂* + CH₄", "notation": "A star marks what is bound to the surface. Me is methyl. AlMe₃ arrives as a monomer. Such compounds can form dimers or chains, and the energies leave out what it takes to part those.", "molecules": ["AlMe₃, trimethylaluminium (TMA)", "CH₄, methane"], "structure_from": "r²SCAN+rVV10 in our DFT code relaxed it, after a search with a learned potential. In that functional the step's energy is -1.94 eV, where a negative one is downhill. That doesn't show that the step occurs, and the product may have lower forms.", "series": ["Core levels after a step on several surfaces: AlMe₃ monomer binds at X–H and loses Me as CH₄, changing the surface", "Core levels after a step on TiN(111), with a full layer of NH in the places of the next N: MMe₃ binds at N–H and loses Me as CH₄, changing the central atom M", "Core levels after a step on TiN(111), with a full layer of NH in the places of the next N: AlL₃ binds at N–H and loses L as HL, changing the ligand L", "Core levels after a step on TiN(111), with a full layer of NH in the places of the next N: a precursor of Al binds at N–H and loses Me as CH₄, changing the rest of the precursor"], "slab": "The slab was cut from the bulk crystal, with 7 atomic layers, of which 4 are Ti. The lowest 3 are held at the bulk's places. A held layer of O covers its back. Here its cell has 48 Ti, 48 N, 12 O, 17 H, Al and 2 C in all, on 0.93 nm², which makes 1.08 of the added species per nm². The full, ordered layer is an idealised ending.", "definition": "A binding energy is the energy that takes one electron out of that atom's core shell, with the other electrons relaxed and the nuclei held, as in the main line of an X-ray photoelectron spectrum (XPS). It counts from the Fermi level. For a shift from a gas, the clean face's work function is added. A shift is this line less the other, so that a positive one is a higher binding energy. Its initial-state part is the change in the depth of the shell's Kohn–Sham level without a hole, and its final-state part is the rest, which is negative where the hole is better screened. Satellites, multiplets and vibrations are left out.", "method": "Plane-wave PAW DFT in VASP 6.6.1, in r²SCAN, RPBE and PBEsol, all on that one structure, with a cutoff of 450 eV, real-space projectors, Gaussian smearing of 0.15 eV, a shifted 3×3 mesh, and the Coulomb kernel cut off across the vacuum. The PAW files are Ti_sv, N_GW, O, H, Al_GW and C. Each energy is the difference of two self-consistent total energies, with and without the hole (ΔSCF). The hole is spherical and has no spin, and the rest of the core is frozen. The runs have no spin. The electron goes to the Fermi level. Our own classical correction, for a charge and its mirror image with the calculated dipole, takes out the repulsion of the hole's periodic images. Charges are Bader's, from critic2, and count the hole's own. They're only a rough guide to a shift, since a hole makes its atom's basin swell, and the border between two atoms of one element moves easily. So a species' gain of Bader electrons overstates what the hole draws from the slab, most of all where its atom is bonded to the surface. A bond here is a distance within about 0.4 Å of the sum of two covalent radii. For H that is 0.3 Å, so a line's fragment may be named without an H that bridges to the surface.", "scale": "The calculation gives only differences, so each functional is made to match one measured line of each element, which no shift depends on: Al 2p3/2 at 72.7 eV from the Fermi level in aluminium (as given by Preobrajenski et al., 2021); C 1s at 290.84 eV in CH4 gas (as given by Wang and Chong, 2025); N 1s at 405.52 eV in NH3 gas (as given by Jana and Herbert, 2023); Ti 2p3/2 at 453.8 eV from the Fermi level in titanium (as given by the X-Ray Data Booklet).", "known_errors": "Our lab check was on faces of metals, clean and with atoms or small molecules. r²SCAN missed 19 measured shifts of the substrate's own top atoms by 0.07 eV on average, or 20% of their mean size (RPBE by 0.06 eV and PBEsol by 0.06 eV), and by 0.1 at most, and had the right sign in 15 of the 15 of 0.2 eV or more. It missed 34 binding energies by 0.20 eV on average, or 0.05% (RPBE by 0.26 eV and PBEsol by 0.27 eV), and by 0.7 at most. In a change of those from one species or surface to another it missed by 0.29 eV, or 23% of the changes' mean size. That met our own marks. It had no case like this one, with such a species on this sort of substrate, so these values' errors may be larger. The scale of Al and Ti is set in a metallic crystal, and carries over to other materials less well. On such scales r²SCAN's binding energies of gases were off from measurements by -0.1 to +0.1 eV for Sn, -1.2 to -0.3 eV for Ti, -1.1 to -0.3 eV for Cr, +0.3 to +0.4 eV for Fe and +0.2 to +0.9 eV for Co (at most 0.3%), and no other element was tested. A distance between such a line and another element's has that error too, and shifts between like compounds should be surer. On the molecules by which we chose the PAW files, r²SCAN's shifts differed on average from those of all-electron PySCF, whose whole core relaxes, by 0.15 eV for Al (6%; 6 molecules; 0.09 eV in the final-state part alone), 0.05 eV for C (1%; 10 molecules; 0.03 eV in the final-state part alone), 0.04 eV for N (1%; 8 molecules; 0.02 eV in the final-state part alone) and 0.09 eV for Ti (3%; 3 molecules; 0.10 eV in the final-state part alone). In tests on Al, Cu or Ru, a line moved by 0.02 eV on average and 0.07 at most with the holes twice as far apart, at the same coverage (6 holes, in PBEsol); by 0.01 eV on average and 0.02 at most with a finer k-mesh (6 holes, in PBEsol); by 0.04 eV on average and 0.14 at most with a cutoff of 600 eV and exact projectors (6 holes, in r²SCAN). At the top of a tall species the holes' distance moved one by 0.11 eV. No thicker slab of a metal was tested. No shift of a surface species from a free molecule was checked against measurements, and such a one also has the error of the face's vacuum level. The lines are for this coverage, and include the field of the species in the other cells. In three PBEsol tests outside metals, a quarter of the coverage moved a line by 0.14 to 0.37 eV, or 14 to 27% of the species' change to the vacuum level. A line also depends on its structure: bonds 0.02 Å shorter moved one molecule's Hf 4f by 0.22 eV.", "substrate": {"about": "Its own lines are of a hole in a supercell of 128 atoms of the bulk crystal, at the slab's calculated lattice. The scales' crystals have lattices of their own, so even a pure metal's line can differ a little from the one that sets its scale.", "binding_energy_eV": {"Ti 2p3/2": {"r²SCAN": 454.73, "RPBE": 454.75, "PBEsol": 454.76}, "N 1s": {"r²SCAN": 397.22, "RPBE": 397.22, "PBEsol": 397.43}}, "clean_face's_work_function_eV": {"r²SCAN": 2.43, "RPBE": 2.39, "PBEsol": 2.54}, "work_function_with_the_species_in_r²SCAN_eV": 3.55}, "lines": [{"line": "Al 2p3/2", "atom": "Al1", "which_is": "Al in C2H6Al, bonded to 2 C, and to 2 N of the surface", "atoms_like_it_with_itself": 1, "bond_lengths_ang": {"C": [2.0, 2.01], "surface N": [1.91, 2.03]}, "height_over_the_clean_face's_outermost_heavy_atom_ang": 1.5, "binding_energy_eV": {"r²SCAN": 73.11, "RPBE": 73.02, "PBEsol": 72.94}, "shifts": [{"from": "free AlMe3's Al bonded to 3 C", "eV": {"r²SCAN": -3.8, "RPBE": -3.87, "PBEsol": -3.84}, "initial-state_part_in_r²SCAN_eV": -1.44, "final-state_part_in_r²SCAN_eV": -2.36}], "in_r²SCAN": {"bader_charge_without_and_with_the_hole_e": [2.33, 2.44], "species'_gain_of_bader_electrons_with_the_hole": 0.53, "correction_for_the_hole's_images_already_included_eV": -0.07}}, {"line": "C 1s", "atom": "C2", "which_is": "C in C2H6Al, bonded to 3 H and Al", "atoms_like_it_with_itself": 2, "bond_lengths_ang": {"H": [1.09, 1.1, 1.1], "Al": [2.01]}, "height_over_the_clean_face's_outermost_heavy_atom_ang": 2.7, "doubt": "With a hole in every cell the work function is under 2 eV, so the species probably draws too many electrons. In one such test, putting the holes twice as far apart cut those by 30%, and the line by 0.11 eV.", "binding_energy_eV": {"r²SCAN": 283.97, "RPBE": 283.94, "PBEsol": 283.97}, "shifts": [{"from": "free AlMe3's C bonded to 3 H and Al", "eV": {"r²SCAN": -3.05, "RPBE": -3.11, "PBEsol": -3.03}, "initial-state_part_in_r²SCAN_eV": -1.43, "final-state_part_in_r²SCAN_eV": -1.62}], "in_r²SCAN": {"bader_charge_without_and_with_the_hole_e": [-0.65, -1.34], "species'_gain_of_bader_electrons_with_the_hole": 0.27, "range_of_the_like_atoms'_initial-state_shifts_from_this_one_eV": [0.0, 0.09], "correction_for_the_hole's_images_already_included_eV": -0.17}}, {"line": "N 1s", "atom": "N3", "which_is": "surface N bonded to H and 3 Ti, and to Al of the species", "atoms_like_it_with_itself": 1, "bond_lengths_ang": {"H": [1.02], "Ti": [2.1, 2.12, 2.3], "species Al": [2.03]}, "height_over_the_clean_face's_outermost_heavy_atom_ang": 0.2, "binding_energy_eV": {"r²SCAN": 397.15, "RPBE": 397.08, "PBEsol": 397.24}, "shifts": [{"from": "the substrate's own line", "eV": {"r²SCAN": -0.07, "RPBE": -0.14, "PBEsol": -0.2}, "initial-state_part_in_r²SCAN_eV": -0.72, "final-state_part_in_r²SCAN_eV": 0.65}], "in_r²SCAN": {"bader_charge_without_and_with_the_hole_e": [-1.69, -1.46], "correction_for_the_hole's_images_already_included_eV": -0.01}}, {"line": "N 1s", "atom": "N4", "which_is": "surface N bonded to 3 Ti, and to Al of the species", "atoms_like_it_with_itself": 1, "bond_lengths_ang": {"Ti": [1.96, 2.02, 2.05], "species Al": [1.91]}, "height_over_the_clean_face's_outermost_heavy_atom_ang": 0.0, "binding_energy_eV": {"r²SCAN": 395.92, "RPBE": 395.9, "PBEsol": 396.11}, "shifts": [{"from": "the substrate's own line", "eV": {"r²SCAN": -1.3, "RPBE": -1.32, "PBEsol": -1.32}, "initial-state_part_in_r²SCAN_eV": -1.4, "final-state_part_in_r²SCAN_eV": 0.1}], "in_r²SCAN": {"bader_charge_without_and_with_the_hole_e": [-1.72, -1.46], "correction_for_the_hole's_images_already_included_eV": 0.0}}], "agreement_of_the_functionals": {"shifts_whose_sign_they_agree_on": 3, "shifts_whose_sign_they_disagree_on": 0, "other_shifts_within_0.1_eV_of_zero_in_one_or_more": 1, "their_mean_span": "0.07 eV, or 4% of the shifts' mean size"}, "clean_face's_top_atoms'_binding_energies_in_r²SCAN_eV": ["N bonded to H and 3 Ti, 0.0 Å deep: 396.56", "N bonded to 6 Ti, 2.3 Å deep: 397.12"], "structure": {"about": "In Å, with z along the outward normal. The atoms with lines are numbered, and the rest of the species and the slab's nearest atoms follow.", "cell_ang": [[10.347, 0.0, 0.0], [-5.174, 8.961, 0.0], [0.0, 0.0, 24.0]], "atoms": ["Al1 0.00 0.00 0.00", "C2 1.56 0.14 1.25", "N3 0.06 1.57 -1.28", "N4 0.12 -1.23 -1.46", "H 2.26 -0.70 1.20", "H 1.19 0.15 2.28", "H 2.17 1.05 1.15", "C -1.55 -0.16 1.25", "H -2.32 -0.91 1.01", "H -1.16 -0.43 2.24", "H -2.09 0.79 1.41", "H 0.32 2.29 -0.60", "H -2.59 0.25 -0.52", "H 2.72 0.23 -0.53", "Ti 0.94 -2.70 -2.45", "Ti -1.59 -1.27 -2.54", "Ti 1.01 0.21 -2.61", "Ti -1.62 1.71 -2.54", "Ti 1.00 3.22 -2.59", "H -2.44 -2.74 -0.48", "H 2.74 -2.73 -0.47", "H 2.73 3.20 -0.47", "N -2.50 0.22 -1.53", "N 2.73 0.23 -1.54", "N -0.75 0.23 -3.79", "N 1.84 -1.28 -3.80", "N -0.74 -2.76 -3.78", "N 2.71 -2.76 -1.48", "N -2.48 -2.77 -1.49", "N -2.47 3.20 -1.48", "N 0.11 -4.26 -1.48", "H -2.46 3.19 -0.46", "N -0.75 3.20 -3.78", "N 1.84 1.71 -3.80", "N 2.70 3.20 -1.49"]}, "run_times": ["the ground state of a slab in VASP, in PBEsol and then RPBE and then r²SCAN (128 atoms): 2,910 s on 16 vCPUs (AMD EPYC).", "a core hole of a slab in VASP, in PBEsol and then RPBE and then r²SCAN, 4 runs (128 atoms): 2,493 to 5,866 s each on 16 vCPUs (AMD EPYC, Intel Xeon)."]}